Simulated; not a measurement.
{"material": "amorphous SiO₂/largely crystalline HfO₂ with an oxide layer of 50% Ac and 50% Tl, at 3.6×10¹⁴ cations/cm²", "family": "thinner and thicker dipole layers between amorphous silica and largely crystalline hafnia", "design": {"dopant": "Ac", "codopant": "Tl", "share": 50, "cations": 4}, "added_cations_1e14_per_cm2": {"Ac": 1.81, "Tl": 1.81}, "method": "Learned potentials made this structure. NEP89 quenched the two films, and PET-MAD relaxed them, and then, with every mass set to 25 u, melted the middle of the stack at 5000 K, held it at 3200 K for 4.5 ps, cooled it to 1400 K in 9 ps and then to 100 K, and relaxed it. r²SCAN at 500 eV (PAW, Γ point, dipole correction) then relaxed it for up to 12 steps, towards 0.12 eV/Å. Atoms tagged 0 stayed where the potentials put them, and those tagged 2 moved as one body. The undoped stacks' and crystalline oxides' values were calculated beforehand in the DFT code, with the same PAW files. A threshold shift is the vacuum step of a blank, which is the same stack with a layer of HfO₂, less this stack's. The blank's layer has as many cations as this one. What HSE06 adds to the blank is taken from a blank with eight. No cell was tested for whether bonds still join the silica to the hafnia.", "check_against_measurements": "At this dose the method failed its check. With La, Al and Y, mean shifts from the blank were 0.165 V off, where predicting no shift gives 0.166, though the three came out in the measured order. From the stack with no layer, which wasn't the check's zero, they were 0.05 V off. The measured values were interpolated or scaled from other doses, and the other elements and quantities are unchecked at this one. No measured shift was compared for Ac. No measured shift was compared for Tl.", "limits": "There is no silicon channel, gate metal or fixed charge, and the layer was put at the interface by hand. The potentials have no explicit long-range electrostatics. PET-MAD's energies favour large dipoles more than r²SCAN's do, so it probably exaggerates differences between layers. The slab's free faces can set its gap. The melt's height is fixed by an assumed volume for each oxide, which the added thickness mostly repeats.", "note": "This is one small glass. Its step scatters from glass to glass by 0.6 to 1.2 V, depending on the layer, so only the mean of many is a prediction. A state's shares are as the DFT code divides it among the atoms, and another division would give other shares.", "zero_of_the_shifts": "The blank only adds HfO₂ to HfO₂, which should shift nothing, yet its vacuum step lies 0.21 ± 0.05 V from that of the stack with no layer, for an unknown cause. So the zero of these shifts is unsure by about that much, and those from the blank were mostly more negative than the measured ones.", "threshold_shift_of_all_cells_V": {"mean": -0.551, "standard_error": 0.073, "cells": 127, "mean_from_the_stack_with_no_layer": -0.332}, "r2SCAN": {"vacuum_step_hafnia_less_silica_eV": -0.573, "slab_gap_eV": 3.983, "highest_filled_state_shares": {"O": 0.72, "Si": 0.01, "Hf": 0.03, "Ac": 0.01, "Tl": 0.23}, "lowest_empty_state_shares": {"O": 0.42, "Si": 0.0, "Hf": 0.54, "Ac": 0.0, "Tl": 0.03}, "threshold_shift_V": -1.418, "largest_force_left_eV_per_angstrom": 0.057, "dopants": {"Ac": {"effective_coordination_number": 5.46, "oxygen_bond_angstrom": 2.534, "share_of_its_oxygens_on_Si": 0.36, "share_of_its_oxygens_on_Hf": 0.64}, "Tl": {"effective_coordination_number": 2.95, "oxygen_bond_angstrom": 2.586, "share_of_its_oxygens_on_Si": 0.57, "share_of_its_oxygens_on_Hf": 0.57}}, "Si_O_Si_bridges": 46, "oxygens_on_one_Si": 4, "O_O_bonds": 0}, "structure_from_the_learned_potentials": {"cell_angstrom": [10.5, 10.5, 28.0], "elements": "O O O Si O Si O Si O O O Si Si O Si O Si O O Si O O O Si Si O O O Si Si O Si O Si O Si O Si O Si O O Si O Si O O O O Si O O O O O O O O O O Si O Si O Si O O O O O Si O Hf Hf O Hf O O O O O O Hf O Hf Hf O Hf O Hf O O O O O Hf Hf Hf O O Hf O Hf O O O O Hf Hf O O O Hf O O O Hf O O Hf O O O Hf O O O O O O Hf O Hf O O O Hf O O Hf O O Hf O O Ac Ac O O Tl O Tl", "tags": "11101001101000111110100100000011100101010110010010110101001111001000111022211212212212111122111211121212112121212212112221222121211121221212122111111111", "positions_angstrom": [[2.718, 5.699, 9.955], [3.89, 1.74, 11.929], [4.377, 0.273, 9.795], [3.048, 6.274, 8.503], [5.842, 5.799, 9.796], [3.704, 4.766, 6.038], [3.866, 1.414, 7.548], [4.265, 0.229, 11.421], [1.409, 7.165, 15.805], [5.513, 8.206, 5.423], [6.857, 4.836, 12.193], [8.765, 9.824, 6.356], [5.03, 0.634, 8.365], [2.208, 0.648, 5.599], [1.892, 8.723, 11.5], [5.745, 10.203, 11.88], [5.656, 7.207, 9.07], [8.183, 8.935, 11.776], [8.433, 1.632, 9.937], [8.962, 6.721, 6.547], [4.458, 6.609, 11.939], [8.94, 5.704, 7.826], [10.147, 10.12, 5.511], [3.072, 5.955, 11.502], [7.987, 1.631, 8.342], [7.657, 6.452, 5.576], [0.04, 3.918, 8.984], [5.44, 9.821, 7.473], [5.764, 9.775, 5.866], [8.961, 4.293, 8.623], [3.125, 9.681, 12.003], [6.546, 8.796, 11.657], [0.773, 1.236, 9.342], [3.611, 1.467, 5.948], [2.461, 5.691, 5.435], [4.951, 7.026, 13.461], [8.666, 0.412, 7.545], [8.997, 1.975, 11.44], [1.766, 6.825, 7.681], [0.768, 10.126, 9.132], [6.324, 6.992, 7.62], [7.931, 4.316, 9.906], [3.667, 3.175, 11.158], [6.371, 1.542, 8.415], [6.106, 6.777, 6.015], [9.578, 0.527, 11.982], [8.414, 3.063, 7.693], [5.112, 5.533, 5.612], [1.822, 9.19, 9.949], [1.471, 6.856, 6.072], [6.241, 8.3, 10.135], [9.837, 9.569, 9.726], [4.819, 0.511, 5.271], [3.119, 4.422, 12.121], [8.879, 8.308, 6.952], [5.165, 3.529, 10.596], [3.632, 4.993, 7.658], [3.628, 3.132, 5.625], [2.013, 7.14, 11.882], [10.394, 2.845, 11.264], [9.601, 9.556, 11.315], [6.257, 7.931, 12.997], [1.202, 9.896, 6.018], [1.726, 8.403, 5.538], [6.459, 4.6, 10.676], [1.096, 9.805, 7.622], [4.09, 7.516, 8.701], [7.354, 10.024, 5.539], [8.092, 2.388, 12.677], [2.403, 3.007, 10.128], [0.814, 2.773, 9.901], [10.402, 6.494, 5.805], [4.118, 9.504, 22.295], [9.375, 9.499, 22.307], [5.265, 0.751, 22.729], [3.046, 9.382, 18.608], [2.036, 4.356, 18.998], [0.339, 2.499, 20.91], [3.98, 0.724, 18.082], [5.591, 6.002, 20.91], [5.261, 4.253, 22.724], [5.485, 2.372, 16.538], [4.114, 6.0, 22.294], [8.121, 2.499, 20.724], [5.049, 0.392, 16.152], [1.456, 0.751, 21.192], [8.955, 4.477, 14.826], [0.53, 0.607, 16.76], [1.535, 9.324, 17.239], [8.102, 6.047, 18.461], [0.342, 9.5, 20.912], [8.116, 6.002, 20.723], [6.911, 4.467, 19.126], [9.953, 5.422, 17.618], [6.447, 0.761, 14.763], [1.451, 7.749, 21.188], [0.519, 7.24, 17.552], [6.382, 2.683, 18.276], [4.104, 6.02, 17.092], [2.825, 0.755, 22.668], [2.708, 2.377, 18.564], [0.018, 7.745, 22.722], [3.73, 5.456, 18.914], [5.261, 7.751, 22.726], [5.321, 5.758, 14.36], [9.868, 1.841, 15.476], [8.079, 0.751, 22.686], [5.48, 7.575, 17.389], [4.116, 2.5, 22.297], [3.769, 7.877, 14.172], [2.864, 5.997, 20.706], [1.239, 2.525, 17.122], [1.452, 4.249, 21.19], [2.87, 9.511, 20.707], [4.3, 7.71, 19.014], [5.596, 9.504, 20.915], [9.729, 3.642, 16.386], [3.365, 0.276, 15.159], [2.821, 4.252, 22.663], [9.373, 2.496, 22.307], [0.336, 5.998, 20.907], [6.902, 7.734, 19.05], [8.076, 7.751, 22.68], [6.706, 4.251, 21.206], [0.018, 4.248, 22.725], [6.864, 0.819, 19.02], [2.868, 2.498, 20.706], [9.243, 7.924, 18.12], [2.822, 7.753, 22.658], [1.611, 0.69, 19.05], [7.913, 9.588, 18.471], [9.266, 0.06, 17.398], [9.37, 5.997, 22.306], [6.533, 9.401, 16.979], [8.075, 4.25, 22.68], [8.125, 9.508, 20.724], [2.433, 8.966, 15.292], [0.022, 0.748, 22.727], [8.027, 3.172, 17.147], [6.71, 0.752, 21.21], [1.686, 7.626, 19.08], [5.595, 2.501, 20.916], [6.706, 7.752, 21.207], [4.016, 8.909, 16.736], [0.633, 10.017, 15.033], [8.602, 0.217, 14.41], [6.687, 3.757, 14.428], [4.468, 3.58, 18.688], [0.376, 8.927, 12.1], [9.42, 5.396, 12.537], [6.946, 6.236, 16.928], [2.857, 5.071, 15.259]]}, "structure_after_r2SCAN": {"cell_angstrom": [10.5, 10.5, 28.0], "elements": "O O O Si O Si O Si O O O Si Si O Si O Si O O Si O O O Si Si O O O Si Si O Si O Si O Si O Si O Si O O Si O Si O O O O Si O O O O O O O O O O Si O Si O Si O O O O O Si O Hf Hf O Hf O O O O O O Hf O Hf Hf O Hf O Hf O O O O O Hf Hf Hf O O Hf O Hf O O O O Hf Hf O O O Hf O O O Hf O O Hf O O O Hf O O O O O O Hf O Hf O O O Hf O O Hf O O Hf O O Ac Ac O O Tl O Tl", "tags": "11101001101000111110100100000011100101010110010010110101001111001000111022211212212212111122111211121212112121212212112221222121211121221212122111111111", "positions_angstrom": [[2.691, 5.753, 9.963], [3.84, 1.768, 11.879], [4.355, 0.266, 9.782], [3.048, 6.274, 8.503], [5.828, 5.819, 9.786], [3.704, 4.766, 6.038], [3.866, 1.414, 7.548], [4.211, 0.255, 11.412], [1.556, 7.685, 15.692], [5.513, 8.206, 5.423], [6.911, 4.957, 12.159], [8.765, 9.824, 6.356], [5.03, 0.634, 8.365], [2.208, 0.648, 5.599], [1.851, 8.727, 11.516], [5.673, 10.21, 11.885], [5.655, 7.227, 9.07], [8.156, 9.077, 11.708], [8.477, 1.661, 9.924], [8.962, 6.721, 6.547], [4.435, 6.707, 11.911], [8.94, 5.704, 7.826], [10.147, 10.12, 5.511], [3.066, 5.996, 11.508], [7.987, 1.631, 8.342], [7.657, 6.452, 5.576], [0.04, 3.918, 8.984], [5.44, 9.821, 7.473], [5.764, 9.775, 5.866], [8.961, 4.293, 8.623], [3.039, 9.746, 12.017], [6.542, 8.853, 11.622], [0.856, 1.252, 9.325], [3.611, 1.467, 5.948], [2.461, 5.691, 5.435], [4.982, 7.128, 13.422], [8.666, 0.412, 7.545], [9.093, 2.042, 11.407], [1.766, 6.825, 7.681], [0.802, 10.14, 9.136], [6.324, 6.992, 7.62], [7.925, 4.331, 9.882], [3.688, 3.221, 11.14], [6.371, 1.542, 8.415], [6.106, 6.777, 6.015], [9.674, 0.591, 11.938], [8.414, 3.063, 7.693], [5.112, 5.533, 5.612], [1.818, 9.164, 9.952], [1.471, 6.856, 6.072], [6.246, 8.348, 10.095], [9.852, 9.62, 9.701], [4.819, 0.511, 5.271], [3.133, 4.462, 12.102], [8.879, 8.308, 6.952], [5.199, 3.555, 10.611], [3.632, 4.993, 7.658], [3.628, 3.132, 5.625], [1.99, 7.155, 11.925], [10.501, 2.875, 11.241], [9.599, 9.622, 11.287], [6.333, 7.931, 12.926], [1.202, 9.896, 6.018], [1.726, 8.403, 5.538], [6.478, 4.644, 10.674], [1.096, 9.805, 7.622], [4.09, 7.516, 8.701], [7.354, 10.024, 5.539], [8.244, 2.51, 12.651], [2.464, 3.077, 10.056], [0.879, 2.8, 9.868], [10.402, 6.494, 5.805], [4.338, 10.033, 22.181], [9.595, 10.028, 22.194], [5.485, 1.28, 22.615], [3.271, 9.877, 18.502], [2.267, 4.883, 18.885], [0.558, 3.028, 20.797], [4.17, 1.218, 17.956], [5.81, 6.532, 20.796], [5.481, 4.783, 22.611], [5.693, 2.838, 16.479], [4.334, 6.53, 22.181], [8.341, 3.029, 20.61], [5.284, 0.852, 16.063], [1.676, 1.28, 21.079], [9.247, 4.87, 14.696], [0.778, 1.105, 16.673], [1.792, 9.827, 17.121], [8.315, 6.549, 18.324], [0.561, 10.03, 20.798], [8.336, 6.532, 20.61], [7.088, 5.012, 19.014], [10.158, 5.917, 17.512], [6.684, 1.262, 14.702], [1.671, 8.279, 21.075], [0.726, 7.722, 17.451], [6.616, 3.2, 18.183], [4.307, 6.542, 17.014], [3.045, 1.285, 22.554], [2.93, 2.895, 18.451], [0.238, 8.275, 22.609], [3.975, 5.962, 18.824], [5.48, 8.281, 22.612], [5.27, 5.842, 14.315], [10.035, 2.264, 15.447], [8.299, 1.281, 22.572], [5.708, 8.086, 17.289], [4.335, 3.03, 22.183], [3.914, 8.12, 14.126], [3.084, 6.527, 20.592], [1.466, 3.044, 17.007], [1.672, 4.778, 21.076], [3.09, 10.041, 20.594], [4.539, 8.24, 18.927], [5.816, 10.033, 20.802], [9.979, 4.105, 16.284], [3.688, 0.688, 14.947], [3.041, 4.782, 22.55], [9.593, 3.026, 22.193], [0.556, 6.527, 20.793], [7.124, 8.243, 18.94], [8.295, 8.281, 22.567], [6.926, 4.781, 21.092], [0.238, 4.777, 22.611], [7.088, 1.327, 18.908], [3.088, 3.028, 20.593], [9.452, 8.414, 17.998], [3.042, 8.282, 22.544], [1.818, 1.219, 18.937], [8.139, 10.088, 18.376], [9.524, 0.498, 17.32], [9.59, 6.526, 22.192], [6.792, 9.891, 16.852], [8.295, 4.78, 22.566], [8.345, 10.038, 20.611], [2.678, 9.428, 15.174], [0.242, 1.278, 22.614], [8.233, 3.71, 17.048], [6.93, 1.282, 21.096], [1.896, 8.161, 18.975], [5.815, 3.031, 20.803], [6.925, 8.282, 21.093], [4.254, 9.397, 16.626], [0.91, 10.524, 14.933], [8.845, 0.495, 14.434], [6.906, 3.944, 14.433], [4.684, 4.077, 18.567], [0.327, 8.925, 12.089], [9.512, 5.58, 12.389], [7.178, 6.782, 16.788], [2.938, 5.478, 15.257]]}, "run_times": ["melt and quench of 2 cells with the learned potential PET-MAD, 64 runs (152 atoms): 2,760 to 8,044 s each on 4 vCPUs (AMD EPYC).", "r²SCAN relaxation, 127 runs (152 atoms): 263 to 1,882 s each on 16 vCPUs (AMD EPYC, Intel Xeon).", "HSE06 single point, 4 runs (152 atoms): 665 to 1,235 s each on 16 vCPUs (AMD EPYC, Intel Xeon)."]}